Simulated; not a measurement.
{"material": "amorphous SiO₂/largely crystalline HfO₂ with an oxide layer of 50% Gd and 50% Sc, at 3.6×10¹⁴ cations/cm²", "family": "thinner and thicker dipole layers between amorphous silica and largely crystalline hafnia", "design": {"dopant": "Gd", "codopant": "Sc", "share": 50, "cations": 4}, "added_cations_1e14_per_cm2": {"Gd": 1.81, "Sc": 1.81}, "method": "Learned potentials made this structure. NEP89 quenched the two films, and PET-MAD relaxed them, and then, with every mass set to 25 u, melted the middle of the stack at 5000 K, held it at 3200 K for 4.5 ps, cooled it to 1400 K in 9 ps and then to 100 K, and relaxed it. r²SCAN in VASP at 420 eV (PAW, Γ point, dipole correction) then relaxed it for up to 12 steps, towards 0.12 eV/Å. Atoms tagged 0 stayed where the potentials put them, and those tagged 2 moved as one body. A threshold shift is the vacuum step of a blank, which is the same stack with a layer of HfO₂, less this stack's. The learned potential is poor for open 4f shells, so it melted Y in place of Gd, and only the DFT relaxation tells the two apart. There Gd is trivalent, with its 4f electrons held in the core, so their levels are left out of the gap. Our DFT code has no PAW file of Eu, Gd or Yb with 4f in the core, so VASP calculated these cells. The undoped ones are our DFT code's. The blank's layer has as many cations as this one. What HSE06 adds to the blank is taken from a blank with eight. No cell was tested for whether bonds still join the silica to the hafnia.", "check_against_measurements": "At this dose the method failed its check. With La, Al and Y, mean shifts from the blank were 0.165 V off, where predicting no shift gives 0.166, though the three came out in the measured order. From the stack with no layer, which wasn't the check's zero, they were 0.05 V off. The measured values were interpolated or scaled from other doses, and the other elements and quantities are unchecked at this one. Measured with Gd alone, in other stacks: about −0.35 V from a cap of unknown dose, though +0.11 V without the gate's silicon overlayer (Caraveo-Frescas et al., Applied Physics Letters, 2012). Measured with Sc alone, in other stacks: −0.05 V for a whole film of its oxide, with fixed charge taken out (Adachi et al., ECS Transactions 11(4), 157, 2007).", "limits": "There is no silicon channel, gate metal or fixed charge, and the layer was put at the interface by hand. The potentials have no explicit long-range electrostatics. PET-MAD's energies favour large dipoles more than r²SCAN's do, so it probably exaggerates differences between layers. The slab's free faces can set its gap. The melt's height is fixed by an assumed volume for each oxide, which the added thickness mostly repeats.", "note": "This is one small glass. Its step scatters from glass to glass by 0.6 to 1.2 V, depending on the layer, so only the mean of many is a prediction. A state's shares are of its weight inside VASP's PAW spheres, and another division would give other shares.", "zero_of_the_shifts": "The blank only adds HfO₂ to HfO₂, which should shift nothing, yet its vacuum step lies 0.21 ± 0.05 V from that of the stack with no layer, for an unknown cause. So the zero of these shifts is unsure by about that much, and those from the blank were mostly more negative than the measured ones. This layer's mean shift is negative from the blank and positive from the stack with no layer, so the calculation doesn't show which way it moves a threshold.", "threshold_shift_of_all_cells_V": {"mean": -0.132, "standard_error": 0.083, "cells": 128, "mean_from_the_stack_with_no_layer": 0.081}, "r2SCAN": {"vacuum_step_hafnia_less_silica_eV": -1.342, "slab_gap_eV": 4.35, "highest_filled_state_shares": {"O": 0.93, "Si": 0.01, "Hf": 0.03, "Sc": 0.01, "Gd": 0.03}, "lowest_empty_state_shares": {"O": 0.13, "Si": 0.0, "Hf": 0.6, "Sc": 0.26, "Gd": 0.01}, "threshold_shift_V": -0.318, "largest_force_left_eV_per_angstrom": 0.192, "dopants": {"Gd": {"effective_coordination_number": 5.52, "oxygen_bond_angstrom": 2.258, "share_of_its_oxygens_on_Si": 0.27, "share_of_its_oxygens_on_Hf": 0.73}, "Sc": {"effective_coordination_number": 4.46, "oxygen_bond_angstrom": 2.076, "share_of_its_oxygens_on_Si": 0.33, "share_of_its_oxygens_on_Hf": 0.67}}, "Si_O_Si_bridges": 44, "oxygens_on_one_Si": 8, "O_O_bonds": 0}, "structure_from_the_learned_potentials": {"cell_angstrom": [10.5, 10.5, 28.0], "elements": "O Si O O O O Si O O O Si O O O Si O O Si O Si O Si O O O Si O Si Si O Si Si O O O O Si O O O O O Si O O O O O Si Si Si Si O O O O O O O O Si O O Si Si Si O O Si O Si O O Hf O Hf Hf Hf Hf O Hf O Hf Hf O O Hf O Hf O Hf O Hf O O Hf O O O Hf O Hf O O O O O O O O O O Hf O O O O O O O O O O O Hf Hf Hf O Hf O O Hf O O O O Hf O Hf O Hf O O O Sc Gd Sc Gd O O O O O O", "tags": "0101000010011010010001010111010000100011110111101101010110111110100100111122112212211212121122221111122122211221212221111222122111121211122221211111111111", "positions_angstrom": [[2.121, 7.28, 5.335], [6.299, 9.403, 9.856], [10.264, 1.556, 8.07], [5.165, 1.647, 14.26], [2.691, 8.242, 7.825], [8.355, 8.876, 6.89], [4.831, 10.38, 6.219], [0.05, 10.174, 6.11], [6.711, 5.838, 10.964], [6.27, 8.581, 8.458], [0.687, 0.964, 6.847], [1.537, 7.075, 9.895], [1.477, 2.491, 10.01], [10.127, 7.461, 5.706], [1.784, 7.52, 11.415], [0.096, 8.623, 8.122], [5.405, 4.219, 6.485], [5.676, 4.842, 10.13], [1.073, 3.748, 7.675], [0.381, 2.865, 8.83], [3.674, 9.359, 5.641], [9.353, 3.494, 11.244], [3.021, 3.514, 5.812], [7.191, 8.505, 10.879], [0.8, 4.905, 5.351], [6.468, 2.148, 15.168], [6.922, 3.604, 14.771], [5.456, 0.552, 13.069], [0.868, 6.426, 5.919], [6.192, 3.293, 9.855], [1.425, 3.586, 6.1], [3.498, 0.993, 8.442], [4.831, 1.484, 5.745], [4.603, 10.494, 7.811], [6.812, 0.495, 9.766], [6.742, 6.724, 6.728], [9.913, 8.779, 6.66], [4.023, 2.496, 8.044], [3.334, 0.691, 10.021], [10.44, 2.645, 12.059], [4.821, 9.213, 10.51], [2.681, 1.586, 16.305], [6.857, 8.356, 6.972], [4.338, 4.727, 10.992], [4.731, 6.836, 15.626], [9.729, 3.679, 9.656], [2.939, 6.671, 12.127], [1.055, 6.288, 7.538], [3.335, 5.078, 12.223], [9.736, 6.311, 12.774], [1.317, 7.613, 8.428], [6.937, 7.234, 11.862], [0.813, 2.128, 5.697], [5.821, 7.249, 13.033], [2.126, 0.716, 7.589], [6.349, 9.832, 13.534], [1.961, 4.285, 11.889], [6.137, 9.443, 5.976], [8.078, 2.512, 11.294], [8.337, 7.173, 12.747], [3.551, 9.996, 11.1], [2.235, 9.089, 11.341], [4.002, 4.716, 13.611], [5.452, 5.758, 7.098], [6.738, 1.94, 10.606], [3.242, 7.932, 6.307], [4.287, 6.706, 6.492], [2.252, 1.797, 12.706], [4.372, 2.923, 6.501], [5.309, 5.519, 8.705], [1.501, 2.743, 11.66], [9.344, 4.952, 11.975], [0.979, 1.938, 18.465], [7.842, 5.676, 17.244], [2.507, 3.395, 20.644], [4.258, 4.809, 21.13], [4.057, 5.845, 17.213], [9.568, 3.02, 18.513], [4.257, 10.056, 21.143], [6.012, 5.921, 20.849], [6.017, 8.522, 18.619], [9.506, 3.391, 20.648], [0.757, 4.806, 21.13], [2.388, 8.274, 18.582], [5.881, 1.925, 16.738], [2.507, 0.669, 20.847], [9.495, 8.371, 18.532], [4.256, 8.682, 22.615], [2.638, 0.782, 14.416], [7.753, 3.434, 22.602], [4.236, 0.39, 17.174], [2.41, 7.021, 17.009], [9.508, 2.14, 22.231], [2.507, 8.643, 20.66], [4.254, 3.437, 22.6], [0.758, 10.055, 21.143], [9.511, 6.986, 16.922], [0.755, 4.413, 18.996], [0.355, 7.276, 12.106], [0.773, 0.407, 17.024], [6.052, 9.601, 16.863], [7.759, 4.807, 21.133], [0.757, 6.241, 22.66], [7.776, 9.78, 18.97], [4.258, 0.998, 22.66], [6.004, 3.397, 20.646], [6.005, 8.644, 20.66], [7.67, 2.025, 18.587], [5.954, 4.801, 17.038], [0.758, 0.997, 22.661], [0.76, 3.435, 22.6], [0.55, 9.766, 18.885], [2.508, 7.388, 22.239], [4.265, 4.551, 19.008], [7.763, 6.241, 22.663], [9.507, 0.664, 20.852], [6.01, 0.669, 20.849], [0.66, 7.224, 18.849], [9.368, 4.35, 17.03], [2.505, 9.794, 17.351], [9.578, 1.566, 17.045], [9.509, 5.919, 20.845], [9.506, 8.64, 20.658], [4.257, 6.242, 22.659], [5.964, 3.248, 18.497], [7.756, 10.054, 21.145], [6.008, 2.145, 22.23], [10.077, 6.312, 14.358], [2.559, 3.156, 18.523], [7.698, 4.525, 19.001], [9.344, 9.512, 16.762], [2.508, 2.145, 22.229], [4.43, 9.866, 18.996], [2.506, 5.921, 20.844], [7.345, 6.902, 15.549], [7.591, 7.222, 18.536], [7.855, 0.533, 17.148], [7.758, 0.996, 22.665], [9.509, 7.387, 22.239], [0.758, 8.682, 22.615], [6.009, 7.39, 22.24], [3.951, 10.447, 12.638], [7.753, 8.681, 22.616], [4.013, 9.976, 15.227], [9.017, 7.809, 15.191], [0.74, 5.658, 17.166], [5.443, 8.588, 14.85], [5.847, 5.424, 14.359], [0.984, 0.029, 15.024], [5.794, 1.5, 11.821], [7.628, 1.035, 15.224], [2.623, 4.4, 16.954], [4.23, 1.999, 18.563], [4.378, 7.303, 18.598]]}, "structure_after_r2SCAN": {"cell_angstrom": [10.5, 10.5, 28.0], "elements": "O Si O O O O Si O O O Si O O O Si O O Si O Si O Si O O O Si O Si Si O Si Si O O O O Si O O O O O Si O O O O O Si Si Si Si O O O O O O O O Si O O Si Si Si O O Si O Si O O Hf O Hf Hf Hf Hf O Hf O Hf Hf O O Hf O Hf O Hf O Hf O O Hf O O O Hf O Hf O O O O O O O O O O Hf O O O O O O O O O O O Hf Hf Hf O Hf O O Hf O O O O Hf O Hf O Hf O O O Sc Gd Sc Gd O O O O O O", "tags": "0101000010011010010001010111010000100011110111101101010110111110100100111122112212211212121122221111122122211221212221111222122111121211122221211111111111", "positions_angstrom": [[2.121, 7.28, 5.335], [6.23, 9.375, 9.86], [10.264, 1.556, 8.07], [4.962, 1.551, 14.206], [2.691, 8.242, 7.825], [8.355, 8.876, 6.89], [4.831, 10.38, 6.219], [0.05, 10.174, 6.11], [6.643, 5.773, 10.987], [6.27, 8.581, 8.458], [0.687, 0.964, 6.847], [1.513, 7.048, 9.888], [1.457, 2.472, 10.003], [10.127, 7.461, 5.706], [1.64, 7.523, 11.41], [0.096, 8.623, 8.122], [5.405, 4.219, 6.485], [5.567, 4.833, 10.14], [1.073, 3.748, 7.675], [0.381, 2.865, 8.83], [3.674, 9.359, 5.641], [9.276, 3.47, 11.199], [3.021, 3.514, 5.812], [7.119, 8.467, 10.882], [0.8, 4.905, 5.351], [6.294, 2.037, 15.07], [6.786, 3.471, 14.643], [5.309, 0.477, 13.018], [0.868, 6.426, 5.919], [6.022, 3.27, 9.902], [1.425, 3.586, 6.1], [3.498, 0.993, 8.442], [4.831, 1.484, 5.745], [4.603, 10.494, 7.811], [6.715, 0.47, 9.777], [6.742, 6.724, 6.728], [9.913, 8.779, 6.66], [4.023, 2.496, 8.044], [3.3, 0.677, 10.006], [10.346, 2.596, 12.012], [4.731, 9.157, 10.473], [2.48, 1.482, 16.209], [6.857, 8.356, 6.972], [4.193, 4.844, 10.957], [4.539, 6.727, 15.498], [9.709, 3.676, 9.631], [2.744, 6.681, 12.208], [1.055, 6.288, 7.538], [3.167, 5.093, 12.195], [9.636, 6.268, 12.745], [1.317, 7.613, 8.428], [6.835, 7.191, 11.844], [0.813, 2.128, 5.697], [5.664, 7.198, 12.949], [2.126, 0.716, 7.589], [6.187, 9.74, 13.451], [1.804, 4.299, 11.831], [6.137, 9.443, 5.976], [7.99, 2.508, 11.216], [8.212, 7.111, 12.783], [3.45, 9.945, 11.043], [2.104, 9.086, 11.296], [3.813, 4.631, 13.561], [5.452, 5.758, 7.098], [6.63, 1.918, 10.602], [3.242, 7.932, 6.307], [4.287, 6.706, 6.492], [2.169, 1.809, 12.689], [4.372, 2.923, 6.501], [5.309, 5.519, 8.705], [1.411, 2.735, 11.641], [9.246, 4.918, 11.948], [0.766, 1.812, 18.3], [7.612, 5.551, 17.095], [2.268, 3.234, 20.435], [4.018, 4.648, 20.921], [3.836, 5.713, 17.041], [9.357, 2.896, 18.32], [4.018, 9.895, 20.935], [5.772, 5.76, 20.641], [5.787, 8.367, 18.439], [9.267, 3.23, 20.439], [0.518, 4.645, 20.921], [2.153, 8.107, 18.388], [5.677, 1.811, 16.618], [2.268, 0.508, 20.639], [9.264, 8.214, 18.356], [4.017, 8.521, 22.406], [2.476, 0.692, 14.334], [7.514, 3.272, 22.394], [4.03, 0.264, 17.057], [2.213, 6.895, 16.803], [9.269, 1.979, 22.023], [2.267, 8.482, 20.451], [4.014, 3.276, 22.392], [0.519, 9.894, 20.935], [9.246, 6.84, 16.781], [0.525, 4.28, 18.761], [0.173, 7.293, 12.028], [0.582, 0.292, 16.893], [5.838, 9.489, 16.718], [7.52, 4.646, 20.925], [0.518, 6.08, 22.452], [7.537, 9.636, 18.795], [4.019, 0.837, 22.452], [5.765, 3.236, 20.437], [5.766, 8.483, 20.452], [7.452, 1.909, 18.421], [5.736, 4.68, 16.846], [0.519, 0.836, 22.453], [0.521, 3.274, 22.392], [0.296, 9.624, 18.692], [2.268, 7.227, 22.03], [4.032, 4.417, 18.811], [7.524, 6.08, 22.455], [9.268, 0.503, 20.644], [5.77, 0.508, 20.641], [0.434, 7.086, 18.61], [9.095, 4.196, 16.83], [2.295, 9.684, 17.236], [9.368, 1.399, 16.921], [9.269, 5.758, 20.637], [9.266, 8.479, 20.45], [4.018, 6.081, 22.45], [5.742, 3.121, 18.318], [7.517, 9.893, 20.937], [5.768, 1.984, 22.022], [10.01, 6.246, 14.322], [2.34, 3.029, 18.318], [7.463, 4.399, 18.816], [9.078, 9.352, 16.584], [2.269, 1.984, 22.021], [4.231, 9.727, 18.824], [2.267, 5.76, 20.636], [7.113, 6.851, 15.439], [7.351, 7.088, 18.383], [7.641, 0.397, 17.025], [7.518, 0.834, 22.456], [9.27, 7.226, 22.03], [0.518, 8.521, 22.406], [5.77, 7.229, 22.032], [3.811, 10.406, 12.572], [7.513, 8.52, 22.408], [3.811, 9.866, 15.127], [8.796, 7.761, 15.078], [0.514, 5.506, 16.804], [5.29, 8.472, 14.771], [5.712, 5.309, 14.227], [0.813, -0.07, 14.898], [5.716, 1.472, 11.834], [7.43, 0.903, 15.111], [2.439, 4.258, 16.748], [4.01, 1.876, 18.41], [4.148, 7.167, 18.422]]}, "run_times": ["melt and quench of 2 cells with the learned potential PET-MAD, 64 runs (154 atoms): 2,725 to 5,747 s each on 4 vCPUs (AMD EPYC, Intel Xeon).", "r²SCAN relaxation in VASP, 128 runs (154 atoms): 889 to 4,118 s each on 16 vCPUs (AMD EPYC, Intel Xeon).", "HSE06 single point in VASP, 4 runs (154 atoms): 1,072 to 1,148 s each on 16 vCPUs (AMD EPYC, Intel Xeon)."]}